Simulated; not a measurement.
{"material": "amorphous SiO₂/largely crystalline HfO₂ with an oxide layer of 75% Ho and 25% U", "family": "dipole layers between amorphous silica and largely crystalline hafnia", "design": {"dopant": "U", "codopant": "Ho", "share": 75}, "added_cations_1e14_per_cm2": {"Ho": 5.44, "U": 1.81}, "method": "Learned potentials made this structure. NEP89 quenched the two films, and PET-MAD relaxed them, and then, with every mass set to 25 u, melted the middle of the stack at 5000 K, held it at 3200 K for 4.5 ps, cooled it to 1400 K in 9 ps and then to 100 K, and relaxed it. r²SCAN in our DFT code at 500 eV (PAW, Γ point, dipole correction) then relaxed it for up to 12 steps, towards 0.12 eV/Å. Atoms tagged 0 stayed where the potentials put them, and those tagged 2 moved as one body. The undoped stacks' and crystalline oxides' values were calculated beforehand in our DFT code, with the same PAW files. A threshold shift is the vacuum step of a blank, which is the same stack with a layer of HfO₂, less this stack's. The learned potential is poor for open 4f shells, so it melted Y in place of Ho, and only the DFT relaxation tells the two apart. There Ho is trivalent, with its 4f electrons held in the core, so their levels are left out of the gap.", "check_against_measurements": "This method missed its check: for six elements, differences between mean shifts were 0.32 V off, where 0.25 was allowed and predicting no change gives 0.44. That supports a large change's direction, and not its size. The other quantities are unchecked. No measured shift was compared for Ho. No measured shift was compared for U.", "limits": "There is no silicon channel, gate metal or fixed charge, and the layer was put at the interface by hand. The potentials have no explicit long-range electrostatics. PET-MAD's energies favour large dipoles more than r²SCAN's do, so it probably exaggerates differences between layers. The slab's free faces can set its gap. The melt's height is fixed by an assumed volume for each oxide, which the added thickness mostly repeats.", "note": "This is one small glass. Its step scatters from glass to glass by 0.6 to 1.2 V, depending on the layer, so only the mean of many is a prediction. A state's shares are as our DFT code divides it among the atoms, and another division would give other shares.", "caution": "Some of these results are doubtful; see the notes after them.", "zero_of_the_shifts": "The blank only adds HfO₂ to HfO₂, which should shift nothing, yet its vacuum step lies 0.26 ± 0.05 V from that of the stack with no layer, for an unknown cause. So the zero of these shifts is unsure by about that much, and those from the blank were mostly more negative than the measured ones. This layer's mean shift is negative from the blank and positive from the stack with no layer, so the calculation doesn't show which way it moves a threshold.", "threshold_shift_of_all_cells_V": {"mean": -0.225, "standard_error": 0.073, "cells": 126, "mean_from_the_stack_with_no_layer": 0.042}, "r2SCAN": {"vacuum_step_hafnia_less_silica_eV": -0.185, "slab_gap_eV": 1.894, "highest_filled_state_shares": {"O": 0.95, "Si": 0.0, "Hf": 0.05, "Ho": 0.0, "U": 0.0}, "lowest_empty_state_shares": {"O": 0.09, "Si": 0.0, "Hf": 0.0, "Ho": 0.0, "U": 0.91}, "threshold_shift_V": -1.491, "largest_force_left_eV_per_angstrom": 0.16, "dopants": {"Ho": {"effective_coordination_number": 4.83, "oxygen_bond_angstrom": 2.222, "share_of_its_oxygens_on_Si": 0.28, "share_of_its_oxygens_on_Hf": 0.72}, "U": {"effective_coordination_number": 3.31, "oxygen_bond_angstrom": 1.921, "share_of_its_oxygens_on_Si": 0.0, "share_of_its_oxygens_on_Hf": 0.71}}, "Si_O_Si_bridges": 46, "oxygens_on_one_Si": 6, "O_O_bonds": 0}, "structure_from_the_learned_potentials": {"cell_angstrom": [10.5, 10.5, 30.0], "elements": "O O O O Si O O Si Si Si O O Si O O O O Si Si O O O O O Si Si O Si O O O O O Si Si Si O Si Si Si Si O O O O O O Si O O O O O O O O O O Si Si Si O O Si O O Si O O O Si O O O Hf O O Hf O O O Hf O O Hf O Hf Hf O O O O Hf Hf Hf O O O Hf Hf O O O O O O O Hf Hf Hf Hf O O Hf Hf O O O O Hf O O Hf Hf O Hf O Hf O O O Hf O O O O O O Hf O O O O O O O O O Ho O U O O O O Ho U Ho O Ho Ho O O O O O Ho", "tags": "01001011111001110110111010011010100000000111001001101010000100000110111021211212122221222112111221122222221111111222111112112112121212122222121111111111111111111111111", "positions_angstrom": [[6.782, 2.084, 7.725], [9.0, 8.956, 10.812], [2.41, 1.189, 8.523], [6.141, 0.869, 5.486], [1.163, 4.334, 12.327], [6.708, 7.78, 6.754], [4.205, 8.109, 11.451], [10.472, 1.298, 11.611], [10.034, 5.072, 10.022], [9.81, 9.034, 12.247], [2.652, 3.642, 12.643], [4.824, 8.987, 5.607], [7.979, 6.825, 7.172], [4.964, 2.431, 12.283], [4.665, 5.922, 10.359], [1.004, 4.861, 10.708], [10.348, 5.186, 8.408], [2.454, 0.371, 9.936], [8.391, 7.622, 10.108], [9.706, 1.882, 8.128], [1.26, 0.587, 10.946], [5.807, 6.635, 12.84], [9.481, 6.508, 10.569], [5.014, 4.557, 7.923], [4.769, 2.077, 10.705], [10.426, 5.354, 6.792], [1.465, 5.712, 6.34], [8.784, 3.924, 12.427], [2.249, 9.265, 9.514], [2.702, 5.34, 8.618], [8.976, 4.063, 10.764], [10.083, 3.88, 6.236], [8.498, 2.411, 12.894], [9.359, 0.531, 8.962], [7.016, 2.098, 6.113], [4.957, 0.007, 6.214], [5.346, 5.989, 5.664], [6.513, 0.741, 8.583], [1.21, 9.049, 8.246], [5.143, 7.518, 6.274], [9.977, 2.309, 6.582], [6.832, 7.425, 10.549], [9.928, 0.138, 12.688], [0.464, 2.731, 12.079], [9.336, 6.486, 6.297], [7.905, 10.429, 8.601], [3.78, 0.795, 10.674], [2.366, 6.455, 7.491], [0.948, 1.643, 6.247], [7.237, 10.217, 13.649], [6.084, 1.401, 10.012], [7.331, 5.355, 7.361], [6.622, 1.591, 15.561], [8.602, 1.874, 5.773], [4.143, 3.409, 9.968], [1.222, 7.476, 8.036], [6.362, 3.542, 5.712], [3.753, 7.246, 7.137], [2.174, 0.802, 6.927], [5.418, 7.094, 11.312], [5.979, 4.816, 6.642], [10.334, 9.829, 8.521], [5.356, 10.391, 7.812], [4.13, 4.898, 9.239], [1.809, 9.721, 6.899], [1.736, 5.884, 12.808], [3.994, 3.146, 13.383], [3.577, 0.885, 6.106], [9.364, 1.153, 10.438], [4.888, 4.417, 14.0], [6.236, 5.351, 13.793], [8.545, 7.534, 8.492], [7.764, 5.551, 22.688], [1.905, 5.998, 15.588], [2.512, 6.67, 22.984], [1.674, 9.605, 20.349], [1.414, 2.917, 16.576], [9.514, 1.418, 22.986], [0.723, 0.233, 17.686], [7.762, 8.077, 22.496], [3.533, 2.419, 14.76], [4.262, 4.086, 24.084], [4.254, 2.83, 22.501], [6.013, 8.042, 24.447], [2.512, 1.421, 22.986], [8.488, 7.581, 18.081], [6.014, 6.668, 22.979], [4.262, 9.335, 24.082], [2.515, 5.236, 24.514], [5.652, 6.861, 20.832], [0.772, 8.378, 15.865], [0.76, 8.076, 22.498], [7.808, 0.536, 19.892], [0.882, 7.803, 20.351], [4.718, 5.808, 19.254], [6.016, 5.234, 24.508], [0.761, 2.827, 22.503], [9.664, 6.821, 20.842], [2.281, 7.469, 16.906], [6.014, 1.419, 22.984], [9.514, 2.791, 24.456], [2.51, 8.043, 24.454], [6.013, 10.483, 24.511], [2.514, 10.485, 24.512], [4.262, 0.304, 22.692], [7.762, 2.827, 22.5], [4.243, 0.1, 19.607], [9.83, 8.866, 17.275], [9.956, 3.114, 17.474], [6.75, 2.281, 17.383], [4.693, 8.948, 20.608], [9.033, 6.947, 15.695], [0.914, 7.674, 18.339], [0.763, 9.332, 24.083], [7.764, 9.331, 24.081], [9.514, 10.481, 24.512], [3.717, 4.192, 20.07], [6.163, 1.575, 20.831], [1.163, 0.515, 14.692], [4.906, 9.693, 17.608], [6.606, 9.343, 20.362], [7.764, 0.302, 22.694], [4.413, 2.16, 20.059], [8.097, 5.787, 17.045], [9.512, 8.04, 24.45], [0.612, 0.671, 19.718], [3.689, 1.089, 17.221], [7.765, 4.085, 24.081], [2.432, 1.806, 20.765], [9.512, 5.234, 24.51], [9.515, 1.185, 20.884], [0.764, 4.083, 24.087], [2.347, 6.552, 20.799], [6.012, 2.794, 24.452], [5.156, 2.985, 18.345], [0.764, 0.3, 22.693], [0.765, 5.549, 22.694], [2.512, 2.794, 24.458], [9.515, 6.668, 22.981], [4.254, 8.079, 22.498], [9.458, 2.014, 15.645], [4.262, 5.553, 22.693], [9.42, 9.726, 19.278], [6.58, 5.775, 18.57], [10.108, 4.72, 13.097], [9.039, 8.154, 13.334], [8.668, 9.787, 15.922], [8.472, 1.981, 18.522], [2.24, 7.224, 11.221], [6.534, 0.394, 18.188], [8.339, 0.957, 14.524], [5.961, 8.7, 16.395], [0.797, 8.394, 12.238], [9.86, 5.027, 17.753], [6.67, 5.958, 15.216], [1.593, 3.946, 20.632], [2.224, 0.829, 16.084], [7.711, 7.411, 20.064], [0.563, 2.761, 19.172], [3.03, 4.276, 16.132], [7.341, 8.197, 14.842], [4.378, 8.038, 18.859], [3.222, 9.215, 16.49], [3.51, 5.838, 17.636], [7.915, 3.794, 16.77], [7.449, 4.713, 12.932], [0.242, 6.876, 14.242]]}, "structure_after_r2SCAN": {"cell_angstrom": [10.5, 10.5, 30.0], "elements": "O O O O Si O O Si Si Si O O Si O O O O Si Si O O O O O Si Si O Si O O O O O Si Si Si O Si Si Si Si O O O O O O Si O O O O O O O O O O Si Si Si O O Si O O Si O O O Si O O O Hf O O Hf O O O Hf O O Hf O Hf Hf O O O O Hf Hf Hf O O O Hf Hf O O O O O O O Hf Hf Hf Hf O O Hf Hf O O O O Hf O O Hf Hf O Hf O Hf O O O Hf O O O O O O Hf O O O O O O O O O Ho O U O O O O Ho U Ho O Ho Ho O O O O O Ho", "tags": "01001011111001110110111010011010100000000111001001101010000100000110111021211212122221222112111221122222221111111222111112112112121212122222121111111111111111111111111", "positions_angstrom": [[6.782, 2.084, 7.725], [9.086, 8.975, 10.761], [2.41, 1.189, 8.523], [6.141, 0.869, 5.486], [1.328, 4.325, 12.243], [6.708, 7.78, 6.754], [4.325, 8.069, 11.559], [10.337, 1.426, 11.64], [10.115, 5.112, 10.018], [9.958, 9.018, 12.163], [2.779, 3.673, 12.785], [4.824, 8.987, 5.607], [7.979, 6.825, 7.172], [5.071, 2.429, 12.227], [4.69, 5.968, 10.295], [1.103, 4.935, 10.647], [10.348, 5.186, 8.408], [2.339, 0.407, 9.962], [8.446, 7.643, 10.102], [9.706, 1.882, 8.128], [1.051, 0.544, 10.842], [6.013, 6.418, 12.725], [9.532, 6.529, 10.56], [5.014, 4.557, 7.923], [4.715, 2.066, 10.686], [10.426, 5.354, 6.792], [1.465, 5.712, 6.34], [8.986, 3.884, 12.397], [2.262, 9.282, 9.507], [2.702, 5.34, 8.618], [9.06, 4.101, 10.752], [10.083, 3.88, 6.236], [9.022, 2.276, 12.659], [9.359, 0.531, 8.962], [7.016, 2.098, 6.113], [4.957, 0.007, 6.214], [5.346, 5.989, 5.664], [6.513, 0.741, 8.583], [1.21, 9.049, 8.246], [5.143, 7.518, 6.274], [9.977, 2.309, 6.582], [6.885, 7.457, 10.525], [10.007, 0.087, 12.675], [0.77, 2.757, 11.822], [9.336, 6.486, 6.297], [7.905, 10.429, 8.601], [3.633, 0.868, 10.759], [2.366, 6.455, 7.491], [0.948, 1.643, 6.247], [7.368, 10.093, 13.598], [5.995, 1.356, 9.987], [7.331, 5.355, 7.361], [6.828, 1.568, 15.386], [8.602, 1.874, 5.773], [4.118, 3.428, 9.984], [1.222, 7.476, 8.036], [6.362, 3.542, 5.712], [3.753, 7.246, 7.137], [2.174, 0.802, 6.927], [5.511, 7.048, 11.305], [5.979, 4.816, 6.642], [10.334, 9.829, 8.521], [5.356, 10.391, 7.812], [4.13, 4.898, 9.239], [1.809, 9.721, 6.899], [1.905, 5.897, 12.674], [4.146, 3.087, 13.377], [3.577, 0.885, 6.106], [9.26, 1.178, 10.424], [5.031, 4.336, 14.046], [6.398, 5.224, 13.791], [8.545, 7.534, 8.492], [8.098, 5.453, 22.477], [2.142, 5.969, 15.404], [2.846, 6.572, 22.774], [1.963, 9.519, 20.122], [1.618, 2.88, 16.368], [9.848, 1.32, 22.775], [0.955, 0.199, 17.504], [8.095, 7.979, 22.285], [3.773, 2.281, 14.721], [4.596, 3.988, 23.874], [4.588, 2.731, 22.29], [6.346, 7.944, 24.236], [2.845, 1.323, 22.775], [8.798, 7.52, 17.886], [6.348, 6.57, 22.768], [4.595, 9.237, 23.872], [2.848, 5.138, 24.303], [5.967, 6.772, 20.621], [1.026, 8.344, 15.699], [1.093, 7.978, 22.287], [8.097, 0.476, 19.708], [1.212, 7.708, 20.165], [4.99, 5.731, 19.061], [6.349, 5.136, 24.297], [1.094, 2.729, 22.292], [9.979, 6.752, 20.633], [2.561, 7.434, 16.703], [6.347, 1.321, 22.773], [9.847, 2.693, 24.245], [2.844, 7.945, 24.243], [6.346, 10.385, 24.3], [2.847, 10.387, 24.301], [4.596, 0.206, 22.481], [8.095, 2.728, 22.289], [4.58, 0.008, 19.459], [10.139, 8.848, 17.174], [10.228, 3.041, 17.325], [7.04, 2.262, 17.229], [5.024, 8.843, 20.423], [9.262, 6.725, 15.456], [1.216, 7.624, 18.147], [1.096, 9.234, 23.872], [8.097, 9.233, 23.87], [9.847, 10.383, 24.302], [3.982, 4.11, 19.877], [6.47, 1.508, 20.626], [1.468, 0.475, 14.495], [5.16, 9.656, 17.462], [6.936, 9.241, 20.123], [8.097, 0.204, 22.483], [4.712, 2.085, 19.862], [8.404, 5.692, 16.916], [9.845, 7.942, 24.24], [0.923, 0.618, 19.554], [3.823, 1.063, 17.194], [8.098, 3.987, 23.87], [2.734, 1.721, 20.554], [9.845, 5.136, 24.299], [9.826, 1.107, 20.693], [1.097, 3.985, 23.876], [2.704, 6.483, 20.578], [6.345, 2.696, 24.241], [5.472, 2.97, 18.183], [1.097, 0.202, 22.482], [1.098, 5.451, 22.483], [2.845, 2.695, 24.247], [9.848, 6.57, 22.77], [4.588, 7.981, 22.287], [9.645, 1.799, 15.546], [4.595, 5.455, 22.482], [9.701, 9.691, 19.086], [6.862, 5.71, 18.387], [10.297, 4.672, 13.056], [9.211, 8.078, 13.216], [8.928, 9.621, 15.753], [8.741, 1.957, 18.376], [2.386, 7.247, 11.141], [6.811, 0.379, 17.986], [8.496, 0.792, 14.447], [6.247, 8.673, 16.279], [0.95, 8.399, 12.13], [10.135, 4.944, 17.662], [6.814, 5.911, 15.169], [1.896, 3.842, 20.462], [2.463, 0.775, 15.933], [8.017, 7.314, 19.873], [0.859, 2.695, 19.003], [3.22, 4.26, 15.968], [7.587, 8.046, 14.762], [4.658, 7.967, 18.661], [3.506, 9.192, 16.298], [3.759, 5.773, 17.448], [8.23, 3.724, 16.54], [7.6, 4.404, 13.064], [0.464, 6.878, 14.118]]}, "notes_on_the_results": {"known_limit": "Where our DFT code holds a lanthanide's 4f shell in the core, it uses pslibrary's PAW files with an added f projector. That projector was set by agreement with VASP, so a repeat in VASP isn't wholly independent. "}, "run_times": ["melt and quench of 2 cells with the learned potential PET-MAD, 64 runs (167 atoms): 2,405 to 5,706 s each on 4 vCPUs (AMD EPYC, Intel Xeon).", "r²SCAN relaxation in our DFT code, 128 runs (167 atoms): 357 to 2,439 s each on 16 vCPUs (AMD EPYC, Intel Xeon).", "HSE06 single point in our DFT code, 4 runs (167 atoms): 671 to 1,507 s each on 16 vCPUs (AMD EPYC, Intel Xeon)."]}